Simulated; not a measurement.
{"formula": "Pb2ZrTiO6", "space_group": "Cm", "property": "piezoelectric response", "method": {"name": "r²SCAN, from the Berry phases and stresses of strained cells, the Born charges and the vibrations at Γ, at 0 K", "program": "dft", "known_error": "In our tests of r²SCAN on three crystals like wurtzite, d₃₃ was 2 to 20% from the measured one, and a soft crystal's coefficients, or those whose electrons' and atoms' parts largely cancel, can be much further off."}, "notes": ["The coefficients are the independent ones of one domain, in Voigt's notation, with x along a and y in the plane of a and b. e is for a held strain, and d for a free crystal.", "The values leave out spin–orbit coupling.", "The remaining notes are on the crystal's structure and ground state.", "In a wide-gap oxide of Ti, V, Nb, Ta, Mo or W, the gap in r²SCAN is typically 0 to 15% below the measured edge of absorption, by our tests.", "With spin–orbit coupling a gap in r²SCAN is usually too narrow, so it needn't be nearer the real one than the gap without."], "caution": "Some of these results are doubtful; see the notes after them.", "values": {"largest_longitudinal_e_C_per_m2": 7.38, "largest_longitudinal_d_pC_per_N": null, "largest_shear_d_pC_per_N": null, "size_of_hydrostatic_d_pC_per_N": 21.3, "largest_longitudinal_g_mV_m_per_N": 119, "largest_thickness_coupling_k2_percent": 36.1, "largest_shear_thickness_coupling_k2_percent": 81.2, "largest_clamped_film_e31f_C_per_m2": 12.6, "largest_harvesting_figure_GPa": 85.0, "e_C_per_m2": {"e11": 3.34, "e12": 1.54, "e13": -0.51, "e15": 0.74, "e24": -1.25, "e26": 5.78, "e31": 3.86, "e32": -1.3, "e33": -6.59, "e35": 3.77}, "d_pC_per_N": null, "elastic_constants_GPa": {"C11": 146, "C12": 55.6, "C13": 99.5, "C22": 228, "C23": 96.1, "C33": 216, "C44": 72.7, "C55": 64.4, "C66": 10.5, "C15": -6.0, "C25": 8.8, "C35": 23.7, "C46": 9.9}}, "structure": {"cell": {"a": 5.962, "b": 5.804, "c": 7.983, "beta": 90.44}, "sites": [["Pb", "2a", 0, 0, 0], ["Pb", "2a", 0.001, 0, 0.5207], ["Zr", "2a", 0.4454, 0, 0.2727], ["Ti", "2a", 0.4693, 0, 0.7731], ["O", "2a", 0.3984, 0, 0.0136], ["O", "2a", 0.4001, 0, 0.5399], ["O", "4b", 0.1559, 0.2506, 0.7797], ["O", "4b", 0.1641, 0.2363, 0.2844]], "relaxed_in": "r²SCAN", "starting_structure": "a calculated one from the Materials Project"}, "ground_state": {"method": "r²SCAN", "program": "dft", "energy_above_hull_meV_per_atom": 29, "magnetic_order": "none"}, "notes_on_the_results": {"notes": ["The longitudinal e is largest in size along (x, y, z) = (−0.22, 0.00, 0.98), at −7.38 C/m². Of that, +0.09 comes from the electrons with the atoms held, and −7.47 from the atoms' shifts, to which the vibration at 54 cm⁻¹ (49% O, 34% Pb and 11% Zr, by kinetic energy) gives −5.93.", "A plate's most nearly longitudinal thickness vibration has a coupling k² of up to 36.1%, with the plate's normal along (x, y, z) = (0.82, 0.57, −0.04). Along it, the static permittivity with the cell held is 45.3, and the stiffness against stretching is 124 GPa. A shear thickness vibration's k² is up to 81.2%, with the normal along b. Its motion is along (x, y, z) = (1.00, 0.00, −0.03), with an e of 5.82 C/m² in size and a stiffness at zero field of 9.9 GPa. The static permittivity along that normal is 89.1.", "In a film that its substrate holds in the plane, the transverse coefficient e₃₁,f, which is the charge on its faces for a stretch in the plane, is up to 12.64 C/m² in size, with the film's normal along (x, y, z) = (−0.21, 0.96, 0.16). With that normal, e₃₁,f is +12.64 C/m² for a stretch along (x, y, z) = (0.86, 0.26, −0.44), against +2.78 for one across that. Of the +12.64, −1.15 comes from the electrons with the atoms held, and +13.79 from the atoms' shifts, to which the vibration at 77 cm⁻¹ (48% O, 34% Pb and 13% Zr, by kinetic energy) gives +8.19. The harvesting figure e₃₁,f²/ε is up to 85.0 GPa, with the normal along (x, y, z) = (−0.46, 0.87, 0.19), where e₃₁,f is 10.14 C/m² in size and the film's relative permittivity is 137.", "The strain coefficients d are too unsure to count one by one, since together they would change by more than a quarter with C₁₁, C₂₂, … C₆₆ each 1 GPa stiffer and the vibrations stiffer by their likely error. Most of that change comes from the vibrations, the lowest of which is at 33 cm⁻¹. So stiffened, the largest longitudinal d would be 177 pC/N and the largest shear coefficient would be 442 pC/N. A plate's largest voltage coefficient g is less sensitive, and is 119 mV m/N in size, with the field along (x, y, z) = (0.92, 0.38, −0.11). The hydrostatic coefficient, which is the polarisation that an equal pressure on all sides gives, is less sensitive, and is 21.3 pC/N in size.", "Those oversensitive figures came out as follows: the largest longitudinal d 260.7 pC/N and the largest shear coefficient 656.8 pC/N.", "The remaining notes are on the crystal's structure and ground state.", "The crystal's relaxation began in space group P1 with 10 atoms in the primitive cell, and ended within 0.03 Å of the higher symmetry of space group Cm.", "Another structure of this formula, one from the Materials Project in space group P4mm, lies 8 meV per atom below the crystal."]}, "run_times": {"this_property": ["r²SCAN DFPT Γ-point phonons, permittivity and Born charges with their ground state (10 atoms, 64 k-points, 64-point k-mesh for the density and further k-points of its own for the field's response): 26 s on 16 vCPUs (AMD EPYC).", "r²SCAN DFPT Γ-point phonons with their ground state (10 atoms, 280 k-points): 73 s on 16 vCPUs (AMD EPYC).", "r²SCAN single point with Berry-phase polarisation, 13 runs (10 atoms, 144 k-points): 39 to 46 s each on 4 vCPUs (AMD EPYC), summing to 9.2 min.", "Together these used 63 vCPU-minutes."]}}